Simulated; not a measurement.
{"formula": "Cd3ZnSe4", "space_group": "P-43m", "property": "point defect", "of": {"defect": "Se on Cd's site"}, "method": {"name": "r²SCAN+rVV10 supercell at one k-point, searched from several starting structures in PBEsol, corrected for its size, and set against HSE06's band edges", "program": "VASP 6.6.1, with our DFT code for the band edges and the permittivity, and pydefect 0.10.1 for the correction", "known_error": "This sort of defect wasn't checked systematically, but donors' levels deeper than 0.1 eV were 0.4 eV from measured ones on average, and anion vacancies' 0.6 eV; formation energies were 0.5 eV off for Schottky and Frenkel pairs, nearly all in halides, and a like calculation of neutral oxygen vacancies was 0.8 eV off."}, "notes": ["Charges from +4 to −2 were calculated, in a supercell of 48 atoms whose images lie 10.4 Å apart. There, at one mean-value k-point, away from Γ, VASP relaxed 25 defect structures with PBEsol, and then, with r²SCAN+rVV10, the best at each charge that the defect held. A relaxation stops, often at its first step in the second functional, once it is predicted to gain under 4 meV more in the first or 8 meV in the second, and that gain is counted. One that runs out of steps may have up to 50 meV left. The size correction (after Kumagai and Oba) uses a static permittivity of 9.8.", "The remaining notes are on the crystal's structure and ground state.", "The gap in r²SCAN+rVV10 is typically 20 to 30% too narrow, by our tests."], "caution": "Some of these results are doubtful; see the notes after them.", "structure": {"cell": {"a": 5.984}, "sites": [["Cd", "3c", 0, 0.5, 0.5], ["Zn", "1a", 0, 0, 0], ["Se", "4e", 0.2376, 0.2376, 0.2376]], "relaxed_in": "r²SCAN+rVV10", "starting_structure": "a calculated one from the Materials Project"}, "values": {"host_band_gap_eV": 1.7, "stable_charges": [2, 1, 0, -2], "further_charges_may_be_stable": true, "transition_levels": [{"charges": "+2/+1", "above_valence_band_eV": 0.16, "below_conduction_band_eV": 1.54}, {"charges": "+1/0", "above_valence_band_eV": 0.51, "below_conduction_band_eV": 1.19}, {"charges": "0/-2", "above_valence_band_eV": 1.56, "below_conduction_band_eV": 0.14}], "formation_energy_with_fermi_level_at_valence_band_top_eV": {"+2": 0.84, "+1": 0.99, "0": 1.5, "-1": 3.14, "-2": 4.61}, "formation_energy_with_fermi_level_in_mid_gap_eV": 1.5, "growth_for_these_energies": {"favours_the_defect": "most", "chemical_potentials_from_elements_at_0_K_eV": {"Se": 0.0, "Cd": -1.45}, "in_equilibrium_with": ["the phases into which the crystal would decompose, in its place", "elemental Se", "solid ZnSe from the Materials Project"]}, "opposite_growth": {"chemical_potentials_from_elements_at_0_K_eV": {"Se": -1.45, "Cd": 0.0}, "in_equilibrium_with": ["the phases into which the crystal would decompose, in its place", "elemental Cd", "solid ZnSe from the Materials Project"], "adds_to_formation_energy_eV": 2.91}, "unpaired_electrons": {"+2": 0, "+1": 1, "0": 0, "-2": 0}, "capture_of_a_carrier": {"charge_before": 1, "captures": "electron", "zero_phonon_line_eV": 1.19, "relaxation_energy_eV": 0.54, "mean_phonon_energy_meV": 18, "huang_rhys_factor": null, "classical_barrier_to_nonradiative_capture_eV": 0.19, "emission_peak_if_radiative_eV": 0.65, "emission_width_at_300_K_eV": 0.4}}, "ground_state": {"method": "r²SCAN+rVV10", "program": "our DFT code", "energy_above_hull_meV_per_atom": 9, "magnetic_order": "none"}, "notes_on_the_results": {"notes": ["Aligned by the mean electrostatic potential, HSE06's valence-band top lies 0.28 eV below r²SCAN+rVV10's, and its conduction-band bottom 0.25 eV above r²SCAN+rVV10's, whose gap is 1.16 eV with the supercell's settings. Unless it is said below, a deep level stays put while those edges move, so its depth changes by that edge's shift.", "The level (0/−2) takes more than one electron at once, but there the charge −1 lies 0.08 eV higher, so near that a negative U isn't shown.", "At a charge of +2, it has 4 Se at 2.60 Å, where Cd had 4 Se at 2.64 Å. At a charge of +1, with one unpaired electron and 75% of the atoms' spin on two Se, it has 3 Se at 2.49 to 2.62 Å, where Cd had 4 Se at 2.64 Å (of which 1 Se is now 3.06 Å away), and lies 0.5 Å off the site. At a charge of 0, it has 3 Se at 2.47 to 2.64 Å, where Cd had 4 Se at 2.64 Å (of which 1 Se is now 3.38 Å away), and lies 0.9 Å off the site. At a charge of −2, it has 1 Se at 2.48 Å and 2 Cd at 2.71 to 2.74 Å, where Cd had 4 Se at 2.64 Å (of which 3 Se are now 3.06 to 3.58 Å away), and lies 1.7 Å off the site, and one Se atom has moved 1.2 Å away from the defect's site.", "These energies put the crystal 9 meV per atom above its competing phases of other formulas, which is within the functional's error, so it is taken as level with them, which narrows the chemical potentials' range or fixes them.", "At a charge of +1 the defect can capture an electron from the conduction-band bottom, which frees 1.19 eV. The atoms then move, by 12.5 amu^½ Å in mass-weighted distance, and give 0.54 eV to phonons, so the emission peaks at 0.65 eV. Of that relaxation, 0.09 eV is the correction for the cell's size, mostly for the ions' polarisation beyond it. The motion and its forces are only those within the cell. By the forces that set off that motion, the phonons' mean energy is 18 meV, and so the Huang–Rhys factor is 30. That makes the band 0.23 eV wide at half its height in the cold, and 0.40 eV at 300 K. The two states' parabolas cross 0.19 eV up, which is the classical barrier to capture without light. Any error in HSE06's gap passes into these energies. Stiff modes rule the phonons' mean energy, and far softer ones the atoms' motion, so that Huang–Rhys factor can't be trusted. In our tests in GaN, this method's emission peaks were 0.15 to 0.9 eV too low.", "That near the valence-band top, and at so high a charge, (+2/+1) may not lie in the gap at all, given the error of the correction for the cell's size. That near the conduction-band bottom, and at so high a charge, (0/−2) may not lie in the gap at all, given the error of the correction for the cell's size.", "The level (+2/+1) lies inside r²SCAN's own valence band, and would leave the gap if it moved with that edge to HSE06's. The level (0/−2) lies inside r²SCAN's own conduction band, and would leave the gap if it moved with that edge to HSE06's. Places off the site weren't searched at a charge of +4, and so small an ion may lie lower at one. Only the nearest neighbours are listed, so longer bonds may be left out."]}, "run_times": {"this_property": ["Our DFT code, r²SCAN single point, 2 runs (8 atoms): 8 s (54 k-points) and 8 s (256 k-points) on 4 vCPUs (AMD EPYC).", "Our DFT code, r²SCAN single point with band energies, 3 runs (8 atoms): from 5 s (5×5×5 k-mesh, bands at 4 k-points) to 9 s (54 k-points, bands at 19 k-points) on 4 vCPUs (AMD EPYC), summing to 21 s.", "Our DFT code, HSE06 single point (8 atoms, 5×5×5 k-mesh): 32 s on 16 vCPUs (AMD EPYC).", "Our DFT code, r²SCAN DFPT Γ-point phonons, permittivity and Born charges with their ground state (8 atoms, 108 k-points, 500-point k-mesh for the density and further k-points of its own for the field's response): 44 s on 16 vCPUs (AMD EPYC).", "pydefect, finite-size charge corrections, 24 runs: 2 to 4 s each on 4 vCPUs (AMD EPYC), summing to 61 s.", "Its runs, timed or not, include those on the perfect crystal, and any on an element, but not those behind its hull of competing phases."]}}